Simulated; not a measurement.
{"formula": "Pu2C2I", "space_group": "C2/c", "property": "orbital make-up of the electronic states", "method": {"name": "r²SCAN, with Löwdin's projections of the states", "program": "our DFT code", "known_error": "In our tests on 61 crystals, our DFT code and VASP agreed within 0.05 eV on a centre and 1 point on a share nine times in ten, but another choice of orbitals often changes a share by 10 to 60% of itself, and typically moves a centre by 0.1 eV, or by 0.3 for an early metal's d and 0.7 for a metal's p."}, "notes": ["Our DFT code projects the states on free atoms' orbitals, made orthogonal by Löwdin's method, and our own script averages over energy, so counts and shares are approximate.", "A shell's centre is the mean energy of the middle 80% of its filled states, over all its element's atoms, and its marks are the means around their 10% and 90% points. Its count includes its share of the bonds, so a formally empty shell has one too.", "Energies are from the valence-band top, and states are counted down to −12 eV, or −17 for Pu 6d, C 2p and I 5p. A shell may have gaps between its marks, so its centre is a mean and needn't be a level. Weight in a distant band can pull a mark far out, and the centre too.", "In reality the 5f states of Pu are much changed by spin–orbit coupling and by correlation, which are left out, so their figures are only a rough guide.", "The shares of the highest filled and the lowest empty state are means over any states that are degenerate with them. Those within 0.3 eV can differ, since a flatter band nearby can outweigh that state.", "The rest of the states lies in shells that aren't named, such as most elements' outer s, or in no orbital, as between the atoms. Most metals' empty p shells aren't projected on, so their neighbours' counts and shares take in part of that weight.", "The d shell of Pu is wide enough to take in part of the neighbours' states, so its weight in the filled states can be too high.", "These states are calculated without spin–orbit coupling, which would split I 5p.", "The remaining notes are on the crystal's structure and ground state.", "A partly filled 5f shell has several states in r²SCAN, and a calculation can end in one that is up to 0.1 eV per atom above the lowest, with another gap and another ranking of the magnetic orders. In our tests, r²SCAN's volumes for metals with moments on plutonium ran from 6% too small to 10% too large.", "The ground state's moments on plutonium are the spins alone, without the orbital moments that spin–orbit coupling brings. The real moments on plutonium, and their order, may be quite different, and in many such metals they vanish.", "r²SCAN puts the filled 5f levels of plutonium too high and the empty ones too low, so the real gap may be much wider than r²SCAN's.", "r²SCAN can choose the wrong magnetic order, or give one to a crystal that really has none."], "caution": "The crystal's structure or ground state is in some doubt; see the notes after the results.", "values": {"filled_shells": {"Pu 6d": {"electrons_per_atom": 2.1, "centre_eV": null, "lower_mark_eV": null, "upper_mark_eV": -0.7}, "Pu 5f": {"electrons_per_atom": 5.3, "centre_eV": -1.09, "lower_mark_eV": -2.2, "upper_mark_eV": -0.3}, "C 2p": {"electrons_per_atom": 2.9, "centre_eV": null, "lower_mark_eV": null, "upper_mark_eV": -1.3}, "I 5p": {"electrons_per_atom": 5.0, "centre_eV": -4.66, "lower_mark_eV": -5.9, "upper_mark_eV": -3.3}}, "shares_within_0.3_eV_of_the_valence_band_top_percent": {"Pu 5f": 87, "Pu 6d": 8, "C 2p": 3, "I 5p": 1, "the rest": 1}, "shares_within_0.3_eV_of_the_conduction_band_bottom_percent": {"Pu 5f": 85, "Pu 6d": 9, "C 2p": 5, "I 5p": 1, "the rest": 1}, "shares_of_the_highest_filled_state_percent": {"Pu 5f": 85, "Pu 6d": 10, "C 2p": 4, "I 5p": 1, "the rest": 1}, "shares_of_the_lowest_empty_state_percent": {"Pu 5f": 84, "Pu 6d": 8, "C 2p": 5, "I 5p": 1, "the rest": 2}}, "structure": {"cell": {"a": 15.499, "b": 4.187, "c": 6.577, "beta": 99.32}, "sites": [["Pu", "8f", 0.1606, 0.1887, 0.1528], ["C", "8f", 0.2248, 0.3737, 0.5241], ["I", "4e", 0, 0.7135, 0.25]], "relaxed_in": "r²SCAN", "starting_structure": "a calculated one from the Alexandria database"}, "ground_state": {"method": "r²SCAN", "program": "our DFT code", "energy_above_hull_meV_per_atom": 0, "magnetic_order": "antiferromagnetic"}, "notes_on_the_results": {"notes": ["Part of Pu 6d lies far down, among the s bands, which pull its lower mark down to −11.2 eV, and can pull its centre too, which comes out at −3.89 eV, so neither is given as a value.", "Part of C 2p lies far down, among the s bands, which pull its lower mark down to −9.0 eV, and can pull its centre too, which comes out at −4.21 eV, so neither is given as a value.", "The remaining notes are on the crystal's structure and ground state.", "One compound that might be among its lowest competing phases, Pu₇C₃I₁₀ (structure by analogy, space group P-1, with 40 atoms in its primitive cell), went uncalculated, so the energy above the hull may be too low.", "In its magnetic order, a distortion shifts atoms by up to 0.01 Å, which is averaged out in the structure that is given."]}, "run_times": {"this_property": ["Our DFT code, r²SCAN single point with density of states (20 atoms, 150 k-points, 504-point k-mesh for the density of states, spin-polarised): 8.2 min on 32 vCPUs (Intel Xeon)."]}}